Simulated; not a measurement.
{"formula": "Nb2Se3S", "space_group": "P-6m2", "property": "electric field gradients and quadrupole couplings", "method": {"name": "r²SCAN+rVV10", "program": "dft", "known_error": "In our tests on 74 crystals, none a known magnet or with a U, 83 quadrupole couplings lay typically 10% from the measured ones, but small ones can be far off, and in four salts with nearly degenerate d orbitals Fe's Mössbauer splittings were mostly 1.6 to 3 times too large."}, "notes": ["The gradients are for atoms at rest. Vzz is the tensor's principal value of largest size. A coupling is the size of eQVzz/h, for the isotope's tabulated quadrupole moment Q (Stone, IAEA, INDC(NDS)-0833, 2021). A site's number counts its element's sites in the structure's order.", "The gradients are those of the magnetic state, whose order, uneven filling of the orbitals or slight distortion can give a site a gradient or an asymmetry that the structure's symmetry forbids. Where it makes a site's atoms differ, the largest is given. An NQR line leaves out the hyperfine field of that order, which would split it.", "The remaining notes are on the crystal's structure and ground state.", "r²SCAN+rVV10 can give a metal moments that are too large, or that the real one lacks, and can choose the wrong order."], "caution": "Some of these results are doubtful; see the notes after them.", "values": {"sites": {"Nb1": {"Vzz_1e21_V_per_m2": -7.19, "asymmetry": 0.0, "Vzz_axis": "along c", "isotope": "93Nb", "quadrupole_coupling_size_MHz": 55.6, "highest_NQR_line_MHz": 9.27}, "Nb2": {"Vzz_1e21_V_per_m2": -7.87, "asymmetry": 0.0, "Vzz_axis": "along c", "isotope": "93Nb", "quadrupole_coupling_size_MHz": 60.9, "highest_NQR_line_MHz": 10.2}, "Nb3": {"Vzz_1e21_V_per_m2": -7.9, "asymmetry": 0.0, "Vzz_axis": "along c", "isotope": "93Nb", "quadrupole_coupling_size_MHz": 61.1, "highest_NQR_line_MHz": 10.2}, "Se1": {"Vzz_1e21_V_per_m2": -5.81, "asymmetry": 0.0}, "Se2": {"Vzz_1e21_V_per_m2": -5.7, "asymmetry": 0.0}, "Se3": {"Vzz_1e21_V_per_m2": -5.7, "asymmetry": 0.0}, "S": {"Vzz_1e21_V_per_m2": -4.16, "asymmetry": 0.0, "isotope": "33S", "quadrupole_coupling_size_MHz": 6.98, "highest_NQR_line_MHz": 3.49}}}, "structure": {"cell": {"a": 3.438, "c": 25.653}, "sites": [["Nb", "1a", 0, 0, 0], ["Nb", "1b", 0, 0, 0.5], ["Nb", "2h", "1/3", "2/3", 0.2456], ["Se", "2g", 0, 0, 0.1802], ["Se", "2g", 0, 0, 0.3111], ["Se", "2h", "1/3", "2/3", 0.4345], ["S", "2h", "1/3", "2/3", 0.0597]], "relaxed_in": "r²SCAN+rVV10", "starting_structure": "a calculated one from the Alexandria database"}, "ground_state": {"method": "r²SCAN+rVV10", "program": "dft", "energy_above_hull_meV_per_atom": 14, "magnetic_order": "ferromagnetic", "kind_of_order_is_decided_in_this_method": false}, "notes_on_the_results": {"notes": ["By Löwdin's projections, Nb1's d orbitals hold 3.94 electrons, and dxy + dx²−y² − (dxz + dyz)/2 − dz² is +0.01, with z along the axis of Vzz; Nb2's d orbitals hold 4.08 electrons, and dxy + dx²−y² − (dxz + dyz)/2 − dz² is −0.01, with z along the axis of Vzz; Nb3's d orbitals hold 4.08 electrons, and dxy + dx²−y² − (dxz + dyz)/2 − dz² is −0.01, with z along the axis of Vzz. These counts move charge from anions to cations, so they compare only between sites with like neighbours, and to about 0.03 electron. A positive imbalance makes Vzz more positive, but uneven p orbitals, which aren't counted, often outweigh it.", "At Se1, Se2, Se3 and S, a coarser mesh of k-points may change the gradient by up to a quarter, or by 0.04 × 10²¹ V/m² where it is small.", "The remaining notes are on the crystal's structure and ground state.", "The crystal's relaxation began in space group P3m1 with 12 atoms in the primitive cell, and ended within 0.03 Å of the higher symmetry of space group P-6m2.", "Another structure of this formula, one from OQMD in space group P3m1, lies 7 meV per atom below the crystal.", "The magnetic order is undecided, since the lowest states are too close to rank with confidence."]}, "run_times": {"this_property": ["r²SCAN+rVV10 single point with electric field gradients, 2 runs (12 atoms, spin-polarised): 70 s (392 k-points) and 2.0 min (900 k-points) on 16 vCPUs (AMD EPYC).", "r²SCAN+rVV10 single point (12 atoms, 392 k-points, spin-polarised): 83 s on 16 vCPUs (Intel Xeon).", "Together these used 73 vCPU-minutes."]}}